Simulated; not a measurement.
{"formula": "HC(NH2)2SnI3", "space_group": "Amm2", "property": "second-order optical susceptibility", "method": {"name": "r²SCAN perturbation theory to third order, for the electrons at low frequency with the ions held", "program": "The DFT code, with our own scripts for the figures over directions", "known_error": "In our tests on CdTe, ZnGeP₂, GaAs and ZnO, whose gaps in r²SCAN are under 1.5 eV, the largest entries were 1.2, 1.2, 1.35 and 3.2 times those measured with infrared light (ZnO's by Zu et al., arXiv:2304.14532), and a smaller entry was far rougher."}, "notes": ["The response has local fields but no excitons, and keeps r²SCAN's own gap, which is about 0.8 eV on its k-mesh, though a mesh can miss the band edges.", "d is half of χ⁽²⁾, in Voigt's notation with x, y and z along a, b and c. Symmetry, and Kleinman's at low frequency, gives the entries that aren't listed, and all change sign in the inverted crystal.", "A powder's d is Kurtz and Perry's root mean square over orientations, which ignores phase matching. The largest d is a size, without its sign.", "The groups that contain hydrogen are held in one orientation here. In a real crystal such groups often turn or are disordered, which can average their share of the effect away.", "If spin–orbit coupling, which this response leaves out, makes the real gap narrower than r²SCAN's is without it, the electrons' response is probably larger, and if it closes or inverts the gap these values don't hold.", "Where a cation has a lone pair, as Pb, Bi and Sn can, r²SCAN can greatly overstate the polar distortion, as it did in PbTiO₃ and Sn₂P₂S₆.", "The remaining notes are on the crystal's structure and ground state.", "With spin–orbit coupling a gap in r²SCAN is usually too narrow, so it needn't be nearer the real one than the gap without."], "caution": "Some of these results are doubtful; see the notes after them.", "structure": {"cell": {"a": 6.483, "b": 8.69, "c": 9.141}, "sites": [["Sn", "2a", 0, 0, 0], ["C", "2b", 0.5, 0, 0.475], ["N", "4c", 0.3226, 0, 0.5421], ["H", "2b", 0.5, 0, 0.3562], ["H", "4c", 0.1925, 0, 0.4817], ["H", "4c", 0.3104, 0, 0.6525], ["I", "2b", 0.5, 0, -0.015], ["I", "4d", 0, 0.2431, 0.2781]], "relaxed_in": "r²SCAN", "starting_structure": "a calculated one from the Materials Project"}, "values": {"powder_d_pm_per_V": 65.8, "largest_d_with_pump_and_harmonic_polarised_alike_pm_per_V": 84.5, "light_polarised_for_that_d": "at θ = 51° from z and φ = 0° from x", "d_pm_per_V": {"d31": 66.6, "d32": 55.4, "d33": 34.3}, "refractive_indices_for_light_polarised": {"along a": 2.602, "along b": 2.482, "along c": 2.529}, "miller_ratio_pm_per_V": 0.408}, "ground_state": {"method": "r²SCAN", "program": "dft", "energy_above_hull_meV_per_atom": 58, "magnetic_order": "none"}, "notes_on_the_results": {"notes": ["Miller's ratio is the powder's d over the cube of the mean linear susceptibility. The run bounds its own numerical error at 0.40 pm/V in an entry of d.", "A vibration at Γ is imaginary, at 147i cm⁻¹, so in r²SCAN the crystal would distort, unless zero-point motion or heat holds it. The values are for the structure as it stands.", "The remaining notes are on the crystal's structure and ground state.", "At its size, the gap in r²SCAN is typically 20 to 40% too narrow, by our tests, and can be under half the real one."]}, "run_times": {"this_property": ["r²SCAN DFPT Raman tensors and χ⁽²⁾ with their ground state (12 atoms, 4×4×4 k-mesh, 9×9×9 k-mesh for the density and further k-points of its own for the field's response): 11 min on 16 vCPUs (AMD EPYC)."]}}